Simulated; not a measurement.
{"series": "A radical breaks one of a surface atom's bonds (the etchant: H; the surface: diamond(100)-(2×1), with one H on each dimer atom; the site: 1; the atom's end groups at first: H; the atom that the radical attacks: the reacting one; the kind of bond: one to the solid; the earlier steps' gas: H₂)", "what_changes": "the number of earlier steps on that atom, and where an atom has unlike bonds the one that breaks", "about": "These values are gathered from the members' own records, and the series may have further members that aren't given here. A pair of members is compared in the methods that have both. The methods disagree on it if two put it in opposite orders, each by more than any stated margin, and it's otherwise too close to tell if one is within that margin. Signs are counted likewise. A percentage is null where the mean size is within the margin. Agreement between methods doesn't show that they're right.", "quantities": [{"quantity": "the barrier from the lowest earlier minimum on the surface to the saddle, in eV", "methods_and_checks": ["Plane-wave PAW DFT on slabs in the DFT code, with no zero-point terms. A learned potential proposed the structures, r²SCAN+rVV10 converged them, and any other method is a single point on those. For five abstractions of H from silanes and germane by H or Br atoms in the gas, whose measured activation energies are 0.03 to 0.22 eV, r²SCAN+rVV10 and HSE06-D3(BJ) gave no barrier, and CCSD(T) on r²SCAN+rVV10's paths was 67% too low, so all missed our mark. The highest step of one atom's removal didn't predict the measured activation energies of eight whole etches of Si and SiO₂, and missed our mark. Three of those, all by halogens or their atoms, had a stage for which no path to a stable product was found, and the other five were off by 0.8 eV on average (about 80%). RPBE has no dispersion term, so can put a state that dispersion binds, as it does a large adsorbed molecule, far too high. The methods' agreement is therefore also counted without it. A value “on a cluster” is a hybrid's on the slab, corrected to the named method on a cluster that is cut from it, and so isn't independent of that hybrid's."], "members": [{"member": "0, (*C)₂(*CH)CH, bond to *C (a back bond)", "note": "Its own record lists a doubt. A search for the etchant's first reaction there has a record of its own. Its path was found by leading the etchant in along one line, and a free one may react elsewhere first.", "r²SCAN+rVV10": 1.57, "CCSD(T) on a cluster": 1.79, "HSE06-D3(BJ)": 1.69, "rev-vdW-DF2": 1.49, "RPBE": 1.59, "ωB97M-V": 1.79}, {"member": "0, (*C)₂(*CH)CH, bond to *CH (a dimer bond)", "note": "Its own record lists a doubt.", "r²SCAN+rVV10": 1.45, "CCSD(T) on a cluster": 1.68, "HSE06-D3(BJ)": 1.61, "rev-vdW-DF2": 1.38, "RPBE": 1.52, "ωB97M-V": 1.67}, {"member": "1, (*C)₂CH₂, bond to *C (a back bond)", "note": "Its own record lists a doubt. Earlier steps pressed their atoms into a tight place, and the value includes the relief of any strain there.", "r²SCAN+rVV10": 1.38, "CCSD(T) on a cluster": 1.64, "HSE06-D3(BJ)": 1.54, "rev-vdW-DF2": 1.3, "RPBE": 1.4, "ωB97M-V": 1.65}, {"member": "2, (*C)CH₃, bond to *C (a back bond)", "note": "Its own record lists a doubt. Earlier steps left its group in a pit, and the value includes the relief of any strain there.", "r²SCAN+rVV10": 0.43, "CCSD(T) on a cluster": 0.61, "HSE06-D3(BJ)": 0.61, "rev-vdW-DF2": 0.37, "RPBE": 0.32, "ωB97M-V": 0.69}], "agreement": {"margin": 0.03, "all methods but CCSD(T) on a cluster and RPBE": {"on_each_member's_sign": {"agree": 4, "disagree": 0}, "on_each_pair's_order": {"agree": 5, "disagree": 0, "too_close_to_tell": 1}}, "all methods": {"on_each_member's_sign": {"agree": 4, "disagree": 0}, "on_each_pair's_order": {"agree": 5, "disagree": 0, "too_close_to_tell": 1}}, "HSE06-D3(BJ) against r²SCAN+rVV10": {"on_each_member's_sign": {"agree": 4, "disagree": 0}, "on_each_pair's_order": {"agree": 6, "disagree": 0}, "mean_difference": 0.155, "mean_absolute_difference_as_percent_of_the_mean_size": 12.8, "mean_absolute_difference_in_changes_between_members_as_percent_of_their_mean_size": 5.2}, "rev-vdW-DF2 against r²SCAN+rVV10": {"on_each_member's_sign": {"agree": 4, "disagree": 0}, "on_each_pair's_order": {"agree": 6, "disagree": 0}, "mean_difference": -0.0725, "mean_absolute_difference_as_percent_of_the_mean_size": 6.0, "mean_absolute_difference_in_changes_between_members_as_percent_of_their_mean_size": 2.0}, "ωB97M-V against r²SCAN+rVV10": {"on_each_member's_sign": {"agree": 4, "disagree": 0}, "on_each_pair's_order": {"agree": 5, "disagree": 0, "too_close_to_tell": 1}, "mean_difference": 0.242, "mean_absolute_difference_as_percent_of_the_mean_size": 20.1, "mean_absolute_difference_in_changes_between_members_as_percent_of_their_mean_size": 5.4}, "CCSD(T) on a cluster against r²SCAN+rVV10": {"on_each_member's_sign": {"agree": 4, "disagree": 0}, "on_each_pair's_order": {"agree": 6, "disagree": 0}, "mean_difference": 0.222, "mean_absolute_difference_as_percent_of_the_mean_size": 18.4, "mean_absolute_difference_in_changes_between_members_as_percent_of_their_mean_size": 7.2}, "RPBE against r²SCAN+rVV10": {"on_each_member's_sign": {"agree": 4, "disagree": 0}, "on_each_pair's_order": {"agree": 6, "disagree": 0}, "mean_difference": 0.0, "mean_absolute_difference_as_percent_of_the_mean_size": 4.6, "mean_absolute_difference_in_changes_between_members_as_percent_of_their_mean_size": 15.5}}}, {"quantity": "the largest rise on the whole way from the reactants to the products, any desorption included, in eV", "methods_and_checks": ["Plane-wave PAW DFT on slabs in the DFT code, with no zero-point terms. A learned potential proposed the structures, r²SCAN+rVV10 converged them, and any other method is a single point on those. For five abstractions of H from silanes and germane by H or Br atoms in the gas, whose measured activation energies are 0.03 to 0.22 eV, r²SCAN+rVV10 and HSE06-D3(BJ) gave no barrier, and CCSD(T) on r²SCAN+rVV10's paths was 67% too low, so all missed our mark. The highest step of one atom's removal didn't predict the measured activation energies of eight whole etches of Si and SiO₂, and missed our mark. Three of those, all by halogens or their atoms, had a stage for which no path to a stable product was found, and the other five were off by 0.8 eV on average (about 80%). RPBE has no dispersion term, so can put a state that dispersion binds, as it does a large adsorbed molecule, far too high. The methods' agreement is therefore also counted without it. A value “on a cluster” is a hybrid's on the slab, corrected to the named method on a cluster that is cut from it, and so isn't independent of that hybrid's."], "members": [{"member": "0, (*C)₂(*CH)CH, bond to *C (a back bond)", "note": "Its own record lists a doubt. A search for the etchant's first reaction there has a record of its own. Its path was found by leading the etchant in along one line, and a free one may react elsewhere first.", "r²SCAN+rVV10": 1.57, "CCSD(T) on a cluster": 1.81, "HSE06-D3(BJ)": 1.69, "rev-vdW-DF2": 1.49, "RPBE": 1.67, "ωB97M-V": 1.86}, {"member": "0, (*C)₂(*CH)CH, bond to *CH (a dimer bond)", "note": "Its own record lists a doubt.", "r²SCAN+rVV10": 1.45, "CCSD(T) on a cluster": 1.7, "HSE06-D3(BJ)": 1.61, "rev-vdW-DF2": 1.38, "RPBE": 1.6, "ωB97M-V": 1.74}, {"member": "1, (*C)₂CH₂, bond to *C (a back bond)", "note": "Its own record lists a doubt. Earlier steps pressed their atoms into a tight place, and the value includes the relief of any strain there.", "r²SCAN+rVV10": 1.38, "CCSD(T) on a cluster": 1.64, "HSE06-D3(BJ)": 1.54, "rev-vdW-DF2": 1.3, "RPBE": 1.48, "ωB97M-V": 1.68}, {"member": "2, (*C)CH₃, bond to *C (a back bond)", "note": "Its own record lists a doubt. Earlier steps left its group in a pit, and the value includes the relief of any strain there.", "r²SCAN+rVV10": 0.43, "CCSD(T) on a cluster": 0.62, "HSE06-D3(BJ)": 0.61, "rev-vdW-DF2": 0.37, "RPBE": 0.4, "ωB97M-V": 0.73}], "agreement": {"margin": 0.03, "all methods but CCSD(T) on a cluster and RPBE": {"on_each_member's_sign": {"agree": 4, "disagree": 0}, "on_each_pair's_order": {"agree": 6, "disagree": 0}}, "all methods": {"on_each_member's_sign": {"agree": 4, "disagree": 0}, "on_each_pair's_order": {"agree": 6, "disagree": 0}}, "HSE06-D3(BJ) against r²SCAN+rVV10": {"on_each_member's_sign": {"agree": 4, "disagree": 0}, "on_each_pair's_order": {"agree": 6, "disagree": 0}, "mean_difference": 0.155, "mean_absolute_difference_as_percent_of_the_mean_size": 12.8, "mean_absolute_difference_in_changes_between_members_as_percent_of_their_mean_size": 5.2}, "rev-vdW-DF2 against r²SCAN+rVV10": {"on_each_member's_sign": {"agree": 4, "disagree": 0}, "on_each_pair's_order": {"agree": 6, "disagree": 0}, "mean_difference": -0.0725, "mean_absolute_difference_as_percent_of_the_mean_size": 6.0, "mean_absolute_difference_in_changes_between_members_as_percent_of_their_mean_size": 2.0}, "ωB97M-V against r²SCAN+rVV10": {"on_each_member's_sign": {"agree": 4, "disagree": 0}, "on_each_pair's_order": {"agree": 6, "disagree": 0}, "mean_difference": 0.295, "mean_absolute_difference_as_percent_of_the_mean_size": 24.4, "mean_absolute_difference_in_changes_between_members_as_percent_of_their_mean_size": 1.1}, "CCSD(T) on a cluster against r²SCAN+rVV10": {"on_each_member's_sign": {"agree": 4, "disagree": 0}, "on_each_pair's_order": {"agree": 6, "disagree": 0}, "mean_difference": 0.235, "mean_absolute_difference_as_percent_of_the_mean_size": 19.5, "mean_absolute_difference_in_changes_between_members_as_percent_of_their_mean_size": 6.3}, "RPBE against r²SCAN+rVV10": {"on_each_member's_sign": {"agree": 4, "disagree": 0}, "on_each_pair's_order": {"agree": 6, "disagree": 0}, "mean_difference": 0.08, "mean_absolute_difference_as_percent_of_the_mean_size": 7.9, "mean_absolute_difference_in_changes_between_members_as_percent_of_their_mean_size": 15.5}}}, {"quantity": "the saddle's energy from the gas, in eV", "methods_and_checks": ["Plane-wave PAW DFT on slabs in the DFT code, with no zero-point terms. A learned potential proposed the structures, r²SCAN+rVV10 converged them, and any other method is a single point on those. For five abstractions of H from silanes and germane by H or Br atoms in the gas, whose measured activation energies are 0.03 to 0.22 eV, r²SCAN+rVV10 and HSE06-D3(BJ) gave no barrier, and CCSD(T) on r²SCAN+rVV10's paths was 67% too low, so all missed our mark. The highest step of one atom's removal didn't predict the measured activation energies of eight whole etches of Si and SiO₂, and missed our mark. Three of those, all by halogens or their atoms, had a stage for which no path to a stable product was found, and the other five were off by 0.8 eV on average (about 80%). RPBE has no dispersion term, so can put a state that dispersion binds, as it does a large adsorbed molecule, far too high. The methods' agreement is therefore also counted without it. A value “on a cluster” is a hybrid's on the slab, corrected to the named method on a cluster that is cut from it, and so isn't independent of that hybrid's."], "members": [{"member": "0, (*C)₂(*CH)CH, bond to *C (a back bond)", "note": "Its own record lists a doubt. A search for the etchant's first reaction there has a record of its own. Its path was found by leading the etchant in along one line, and a free one may react elsewhere first.", "r²SCAN+rVV10": 1.48, "CCSD(T) on a cluster": 1.81, "HSE06-D3(BJ)": 1.69, "rev-vdW-DF2": 1.39, "RPBE": 1.67, "ωB97M-V": 1.86}, {"member": "0, (*C)₂(*CH)CH, bond to *CH (a dimer bond)", "note": "Its own record lists a doubt.", "r²SCAN+rVV10": 1.36, "CCSD(T) on a cluster": 1.7, "HSE06-D3(BJ)": 1.61, "rev-vdW-DF2": 1.28, "RPBE": 1.6, "ωB97M-V": 1.74}, {"member": "1, (*C)₂CH₂, bond to *C (a back bond)", "note": "Its own record lists a doubt. Earlier steps pressed their atoms into a tight place, and the value includes the relief of any strain there.", "r²SCAN+rVV10": 1.29, "CCSD(T) on a cluster": 1.64, "HSE06-D3(BJ)": 1.51, "rev-vdW-DF2": 1.2, "RPBE": 1.48, "ωB97M-V": 1.68}, {"member": "2, (*C)CH₃, bond to *C (a back bond)", "note": "Its own record lists a doubt. Earlier steps left its group in a pit, and the value includes the relief of any strain there.", "r²SCAN+rVV10": 0.33, "CCSD(T) on a cluster": 0.62, "HSE06-D3(BJ)": 0.59, "rev-vdW-DF2": 0.26, "RPBE": 0.4, "ωB97M-V": 0.73}], "agreement": {"margin": 0.03, "all methods but CCSD(T) on a cluster and RPBE": {"on_each_member's_sign": {"agree": 4, "disagree": 0}, "on_each_pair's_order": {"agree": 6, "disagree": 0}}, "all methods": {"on_each_member's_sign": {"agree": 4, "disagree": 0}, "on_each_pair's_order": {"agree": 6, "disagree": 0}}, "HSE06-D3(BJ) against r²SCAN+rVV10": {"on_each_member's_sign": {"agree": 4, "disagree": 0}, "on_each_pair's_order": {"agree": 6, "disagree": 0}, "mean_difference": 0.235, "mean_absolute_difference_as_percent_of_the_mean_size": 21.1, "mean_absolute_difference_in_changes_between_members_as_percent_of_their_mean_size": 5.1}, "rev-vdW-DF2 against r²SCAN+rVV10": {"on_each_member's_sign": {"agree": 4, "disagree": 0}, "on_each_pair's_order": {"agree": 6, "disagree": 0}, "mean_difference": -0.0825, "mean_absolute_difference_as_percent_of_the_mean_size": 7.4, "mean_absolute_difference_in_changes_between_members_as_percent_of_their_mean_size": 2.0}, "ωB97M-V against r²SCAN+rVV10": {"on_each_member's_sign": {"agree": 4, "disagree": 0}, "on_each_pair's_order": {"agree": 6, "disagree": 0}, "mean_difference": 0.387, "mean_absolute_difference_as_percent_of_the_mean_size": 34.8, "mean_absolute_difference_in_changes_between_members_as_percent_of_their_mean_size": 2.0}, "CCSD(T) on a cluster against r²SCAN+rVV10": {"on_each_member's_sign": {"agree": 4, "disagree": 0}, "on_each_pair's_order": {"agree": 6, "disagree": 0}, "mean_difference": 0.327, "mean_absolute_difference_as_percent_of_the_mean_size": 29.4, "mean_absolute_difference_in_changes_between_members_as_percent_of_their_mean_size": 5.4}, "RPBE against r²SCAN+rVV10": {"on_each_member's_sign": {"agree": 4, "disagree": 0}, "on_each_pair's_order": {"agree": 6, "disagree": 0}, "mean_difference": 0.172, "mean_absolute_difference_as_percent_of_the_mean_size": 15.5, "mean_absolute_difference_in_changes_between_members_as_percent_of_their_mean_size": 14.5}}}, {"quantity": "the adsorption energy, in eV", "methods_and_checks": ["Plane-wave PAW DFT on slabs in the DFT code, with no zero-point terms. A learned potential proposed the structures, r²SCAN+rVV10 converged them, and any other method is a single point on those. For five abstractions of H from silanes and germane by H or Br atoms in the gas, whose measured activation energies are 0.03 to 0.22 eV, r²SCAN+rVV10 and HSE06-D3(BJ) gave no barrier, and CCSD(T) on r²SCAN+rVV10's paths was 67% too low, so all missed our mark. The highest step of one atom's removal didn't predict the measured activation energies of eight whole etches of Si and SiO₂, and missed our mark. Three of those, all by halogens or their atoms, had a stage for which no path to a stable product was found, and the other five were off by 0.8 eV on average (about 80%). RPBE has no dispersion term, so can put a state that dispersion binds, as it does a large adsorbed molecule, far too high. The methods' agreement is therefore also counted without it. A value “on a cluster” is a hybrid's on the slab, corrected to the named method on a cluster that is cut from it, and so isn't independent of that hybrid's."], "members": [{"member": "0, (*C)₂(*CH)CH, bond to *C (a back bond)", "note": "Its own record lists a doubt. A search for the etchant's first reaction there has a record of its own.", "r²SCAN+rVV10": -0.09, "CCSD(T) on a cluster": 0.03, "HSE06-D3(BJ)": 0.0, "rev-vdW-DF2": -0.11, "RPBE": 0.08, "ωB97M-V": 0.07}, {"member": "0, (*C)₂(*CH)CH, bond to *CH (a dimer bond)", "note": "Its own record lists a doubt.", "r²SCAN+rVV10": -0.09, "CCSD(T) on a cluster": 0.02, "HSE06-D3(BJ)": 0.0, "rev-vdW-DF2": -0.1, "RPBE": 0.08, "ωB97M-V": 0.06}, {"member": "1, (*C)₂CH₂, bond to *C (a back bond)", "note": "Its own record lists a doubt. Earlier steps pressed their atoms into a tight place, and the value includes the relief of any strain there.", "r²SCAN+rVV10": -0.09, "CCSD(T) on a cluster": 0.0, "HSE06-D3(BJ)": -0.03, "rev-vdW-DF2": -0.1, "RPBE": 0.08, "ωB97M-V": 0.03}, {"member": "2, (*C)CH₃, bond to *C (a back bond)", "note": "Its own record lists a doubt. Earlier steps left its group in a pit, and the value includes the relief of any strain there.", "r²SCAN+rVV10": -0.1, "CCSD(T) on a cluster": 0.0, "HSE06-D3(BJ)": -0.02, "rev-vdW-DF2": -0.11, "RPBE": 0.08, "ωB97M-V": 0.04}], "agreement": {"margin": 0.03, "all methods but CCSD(T) on a cluster and RPBE": {"on_each_member's_sign": {"agree": 0, "disagree": 3, "too_close_to_tell": 1}, "on_each_pair's_order": {"agree": 0, "disagree": 0, "too_close_to_tell": 6}}, "all methods": {"on_each_member's_sign": {"agree": 0, "disagree": 4}, "on_each_pair's_order": {"agree": 0, "disagree": 0, "too_close_to_tell": 6}}, "HSE06-D3(BJ) against r²SCAN+rVV10": {"on_each_member's_sign": {"agree": 0, "disagree": 0, "too_close_to_tell": 4}, "on_each_pair's_order": {"agree": 0, "disagree": 0, "too_close_to_tell": 6}, "mean_difference": 0.08, "mean_absolute_difference_as_percent_of_the_mean_size": 86.5, "mean_absolute_difference_in_changes_between_members_as_percent_of_their_mean_size": null}, "rev-vdW-DF2 against r²SCAN+rVV10": {"on_each_member's_sign": {"agree": 4, "disagree": 0}, "on_each_pair's_order": {"agree": 0, "disagree": 0, "too_close_to_tell": 6}, "mean_difference": -0.0125, "mean_absolute_difference_as_percent_of_the_mean_size": 13.5, "mean_absolute_difference_in_changes_between_members_as_percent_of_their_mean_size": null}, "ωB97M-V against r²SCAN+rVV10": {"on_each_member's_sign": {"agree": 0, "disagree": 3, "too_close_to_tell": 1}, "on_each_pair's_order": {"agree": 0, "disagree": 0, "too_close_to_tell": 6}, "mean_difference": 0.143, "mean_absolute_difference_as_percent_of_the_mean_size": 154.1, "mean_absolute_difference_in_changes_between_members_as_percent_of_their_mean_size": null}, "CCSD(T) on a cluster against r²SCAN+rVV10": {"on_each_member's_sign": {"agree": 0, "disagree": 0, "too_close_to_tell": 4}, "on_each_pair's_order": {"agree": 0, "disagree": 0, "too_close_to_tell": 6}, "mean_difference": 0.105, "mean_absolute_difference_as_percent_of_the_mean_size": 113.5, "mean_absolute_difference_in_changes_between_members_as_percent_of_their_mean_size": null}, "RPBE against r²SCAN+rVV10": {"on_each_member's_sign": {"agree": 0, "disagree": 4}, "on_each_pair's_order": {"agree": 0, "disagree": 0, "too_close_to_tell": 6}, "mean_difference": 0.172, "mean_absolute_difference_as_percent_of_the_mean_size": 186.5, "mean_absolute_difference_in_changes_between_members_as_percent_of_their_mean_size": null}}}, {"quantity": "the reaction energy, in eV", "methods_and_checks": ["Plane-wave PAW DFT on slabs in the DFT code, with no zero-point terms. A learned potential proposed the structures, r²SCAN+rVV10 converged them, and any other method is a single point on those. For five abstractions of H from silanes and germane by H or Br atoms in the gas, whose measured activation energies are 0.03 to 0.22 eV, r²SCAN+rVV10 and HSE06-D3(BJ) gave no barrier, and CCSD(T) on r²SCAN+rVV10's paths was 67% too low, so all missed our mark. The highest step of one atom's removal didn't predict the measured activation energies of eight whole etches of Si and SiO₂, and missed our mark. Three of those, all by halogens or their atoms, had a stage for which no path to a stable product was found, and the other five were off by 0.8 eV on average (about 80%). RPBE has no dispersion term, so can put a state that dispersion binds, as it does a large adsorbed molecule, far too high. The methods' agreement is therefore also counted without it. A value “on a cluster” is a hybrid's on the slab, corrected to the named method on a cluster that is cut from it, and so isn't independent of that hybrid's."], "members": [{"member": "0, (*C)₂(*CH)CH, bond to *C (a back bond)", "note": "Its own record lists a doubt. A search for the etchant's first reaction there has a record of its own.", "r²SCAN+rVV10": 0.51, "CCSD(T) on a cluster": 0.78, "HSE06-D3(BJ)": 0.7, "rev-vdW-DF2": 0.58, "RPBE": 0.82, "ωB97M-V": 0.76}, {"member": "0, (*C)₂(*CH)CH, bond to *CH (a dimer bond)", "note": "Its own record lists a doubt.", "r²SCAN+rVV10": -0.85, "CCSD(T) on a cluster": -0.59, "HSE06-D3(BJ)": -0.65, "rev-vdW-DF2": -0.72, "RPBE": -0.4, "ωB97M-V": -0.6}, {"member": "1, (*C)₂CH₂, bond to *C (a back bond)", "note": "Its own record lists a doubt. Earlier steps pressed their atoms into a tight place, and the value includes the relief of any strain there.", "r²SCAN+rVV10": -0.14, "CCSD(T) on a cluster": 0.1, "HSE06-D3(BJ)": 0.07, "rev-vdW-DF2": -0.04, "RPBE": 0.14, "ωB97M-V": 0.08}, {"member": "2, (*C)CH₃, bond to *C (a back bond)", "note": "Its own record lists a doubt. Earlier steps left its group in a pit, and the value includes the relief of any strain there.", "r²SCAN+rVV10": -4.0, "HSE06-D3(BJ)": -3.74, "rev-vdW-DF2": -3.92, "RPBE": -4.64, "ωB97M-V": -3.65}], "agreement": {"margin": 0.03, "all methods but CCSD(T) on a cluster and RPBE": {"on_each_member's_sign": {"agree": 3, "disagree": 1}, "on_each_pair's_order": {"agree": 6, "disagree": 0}}, "all methods": {"on_each_member's_sign": {"agree": 3, "disagree": 1}, "on_each_pair's_order": {"agree": 6, "disagree": 0}}, "HSE06-D3(BJ) against r²SCAN+rVV10": {"on_each_member's_sign": {"agree": 3, "disagree": 1}, "on_each_pair's_order": {"agree": 6, "disagree": 0}, "mean_difference": 0.215, "mean_absolute_difference_as_percent_of_the_mean_size": 15.6, "mean_absolute_difference_in_changes_between_members_as_percent_of_their_mean_size": 1.5}, "rev-vdW-DF2 against r²SCAN+rVV10": {"on_each_member's_sign": {"agree": 4, "disagree": 0}, "on_each_pair's_order": {"agree": 6, "disagree": 0}, "mean_difference": 0.095, "mean_absolute_difference_as_percent_of_the_mean_size": 6.9, "mean_absolute_difference_in_changes_between_members_as_percent_of_their_mean_size": 1.4}, "ωB97M-V against r²SCAN+rVV10": {"on_each_member's_sign": {"agree": 3, "disagree": 1}, "on_each_pair's_order": {"agree": 6, "disagree": 0}, "mean_difference": 0.268, "mean_absolute_difference_as_percent_of_the_mean_size": 19.5, "mean_absolute_difference_in_changes_between_members_as_percent_of_their_mean_size": 2.7}, "RPBE against r²SCAN+rVV10": {"on_each_member's_sign": {"agree": 3, "disagree": 1}, "on_each_pair's_order": {"agree": 6, "disagree": 0}, "mean_difference": 0.1, "mean_absolute_difference_as_percent_of_the_mean_size": 30.5, "mean_absolute_difference_in_changes_between_members_as_percent_of_their_mean_size": 23.2}, "CCSD(T) on a cluster against r²SCAN+rVV10": {"on_each_member's_sign": {"agree": 2, "disagree": 1}, "on_each_pair's_order": {"agree": 3, "disagree": 0}, "mean_difference": 0.257, "mean_absolute_difference_as_percent_of_the_mean_size": 51.3, "mean_absolute_difference_in_changes_between_members_as_percent_of_their_mean_size": 2.2}}}]}